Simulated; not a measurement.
{"formula": "MgPo(BO3)2", "space_group": "R-3", "property": "orbital make-up of the electronic states", "method": {"name": "r²SCAN, with Löwdin's projections of the states", "program": "our DFT code", "known_error": "In our tests on 61 crystals, our DFT code and VASP agreed within 0.05 eV on a centre and 1 point on a share nine times in ten, but another choice of orbitals often changes a share by 10 to 60% of itself, and typically moves a centre by 0.1 eV, or by 0.3 for an early metal's d and 0.7 for a metal's p."}, "notes": ["Our DFT code projects the states on free atoms' orbitals, made orthogonal by Löwdin's method, and our own script averages over energy, so counts and shares are approximate.", "A shell's centre is the mean energy of the middle 80% of its filled states, over all its element's atoms, and its marks are the means around their 10% and 90% points. Its count includes its share of the bonds, so a formally empty shell has one too.", "What a shell has below the lowest energy that is counted, as in the 2s bands of N, O and F, is left out, so its count can be short.", "Energies are from the valence-band top, and states are counted down to −12 eV. A shell may have gaps between its marks, so its centre is a mean and needn't be a level. Weight in a distant band can pull a mark far out, and the centre too.", "The shares of the highest filled and the lowest empty state are means over any states that are degenerate with them. Those within 0.3 eV can differ, since a flatter band nearby can outweigh that state.", "The rest of the states lies in shells that aren't named, such as most elements' outer s, or in no orbital, as between the atoms. Most metals' empty p shells aren't projected on, so their neighbours' counts and shares take in part of that weight.", "These states are calculated without spin–orbit coupling, which would split Po 6p.", "The remaining notes are on the crystal's structure and ground state.", "Nearly all the compounds of Po from which the hull is built are copies of like elements' compounds, so a missing competing phase is likelier than usual.", "Without spin–orbit coupling, the gap in r²SCAN of a compound of Pb, Bi or Po can be far wider than the real one, as it is in PbTe and Bi₂Te₃.", "With spin–orbit coupling a gap in r²SCAN is usually too narrow, so it needn't be nearer the real one than the gap without."], "values": {"filled_shells": {"B 2p": {"electrons_per_atom": 1.0, "centre_eV": -4.82, "lower_mark_eV": -6.2, "upper_mark_eV": -2.6}, "Po 6p": {"electrons_per_atom": 1.6, "centre_eV": -5.17, "lower_mark_eV": -6.9, "upper_mark_eV": -2.6}, "O 2p": {"electrons_per_atom": 5.0, "centre_eV": -3.22, "lower_mark_eV": -6.2, "upper_mark_eV": -0.9}}, "shares_within_0.3_eV_of_the_valence_band_top_percent": {"O 2p": 85, "B 2p": 1, "the rest": 14}, "shares_within_0.3_eV_of_the_conduction_band_bottom_percent": {"Po 6p": 62, "O 2p": 19, "B 2p": 7, "the rest": 12}, "shares_of_the_highest_filled_state_percent": {"O 2p": 86, "B 2p": 1, "the rest": 13}, "shares_of_the_lowest_empty_state_percent": {"Po 6p": 61, "O 2p": 16, "B 2p": 12, "the rest": 11}}, "structure": {"cell": {"a": 4.854, "c": 15.577}, "sites": [["Mg", "3a", 0, 0, 0], ["B", "6c", 0, 0, 0.2538], ["Po", "3b", 0, 0, 0.5], ["O", "18f", 0.0209, 0.2936, 0.7471]], "relaxed_in": "r²SCAN", "starting_structure": "a guess, made by putting other elements into another crystal's structure, with its cell estimated from like compounds, by learned potentials and a fit to DFT's volumes"}, "ground_state": {"method": "r²SCAN", "program": "our DFT code", "energy_above_hull_meV_per_atom": 4, "magnetic_order": "none"}, "run_times": {"this_property": ["Our DFT code, r²SCAN single point with density of states (10 atoms, 6×6×6 k-mesh, 14×14×14 k-mesh for the density of states): 11 s on 16 vCPUs (Intel Xeon)."]}}